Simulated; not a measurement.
{"formula": "LaFeAl", "space_group": "C2/m", "property": "electric field gradients and quadrupole couplings", "method": {"name": "r²SCAN", "program": "dft", "known_error": "In our tests on 74 crystals, none a known magnet or with a U, 83 quadrupole couplings lay typically 10% from the measured ones, but small ones can be far off, and in four salts with nearly degenerate d orbitals Fe's Mössbauer splittings were mostly 1.6 to 3 times too large."}, "notes": ["The gradients are for atoms at rest. Vzz is the tensor's principal value of largest size. A coupling is the size of eQVzz/h, for the isotope's tabulated quadrupole moment Q (Stone, IAEA, INDC(NDS)-0833, 2021).", "The gradients are those of the magnetic state, whose order, uneven filling of the orbitals or slight distortion can give a site a gradient or an asymmetry that the structure's symmetry forbids. Where it makes a site's atoms differ, the largest is given. An NQR line leaves out the hyperfine field of that order, which would split it.", "The remaining notes are on the crystal's structure and ground state.", "r²SCAN puts the magnetic metals Cr, Fe and Co too low in energy beside many of their compounds, so one that has been made can seem unstable, most of all where that element is among its competing phases.", "r²SCAN can give a metal moments that are too large, or that the real one lacks, and can choose the wrong order."], "caution": "Some of these results are doubtful; see the notes after them.", "values": {"sites": {"La": {"Vzz_1e21_V_per_m2": 11.2, "asymmetry": 0.29, "isotope": "139La", "quadrupole_coupling_size_MHz": 56.0, "highest_NQR_line_MHz": 11.9}, "Fe": {"Vzz_1e21_V_per_m2": 7.94, "asymmetry": 0.8}, "Al": {"Vzz_1e21_V_per_m2": 2.29, "asymmetry": 0.42, "Vzz_axis": "at 86° to its shortest bond (to Fe)", "isotope": "27Al", "quadrupole_coupling_size_MHz": 8.11, "highest_NQR_line_MHz": 2.35}}}, "structure": {"cell": {"a": 12.564, "b": 4.276, "c": 5.181, "beta": 109.6}, "sites": [["La", "4i", 0.12, 0, 0.3234], ["Fe", "4i", 0.2083, 0, 0.8972], ["Al", "4i", 0.4119, 0, 0.2024]], "relaxed_in": "r²SCAN", "starting_structure": "a calculated one from the Alexandria database"}, "ground_state": {"method": "r²SCAN", "program": "dft", "energy_above_hull_meV_per_atom": 139, "magnetic_order": "antiferromagnetic", "kind_of_order_is_decided_in_this_method": false}, "notes_on_the_results": {"notes": ["By Löwdin's projections, Al's p orbital along the axis of Vzz holds 0.74 electrons, and the two across it 0.83 each on average. These counts move charge from anions to cations, so they compare only between sites with like neighbours, and to about 0.03 electron. In our tests an imbalance of under 0.2 electron followed the gradient poorly.", "At La and Fe, a coarser mesh of k-points may change the gradient by up to a quarter, or by 0.04 × 10²¹ V/m² where it is small.", "Where the asymmetry is near 1, Vzz's sign and axis say little.", "The remaining notes are on the crystal's structure and ground state.", "The magnetic order is undecided, since the lowest states are too close to rank with confidence."]}, "run_times": {"this_property": ["r²SCAN single point with electric field gradients, 2 runs (12 atoms, spin-polarised): 26 s (336 k-points) and 46 s (720 k-points) on 16 vCPUs (AMD EPYC).", "r²SCAN single point (12 atoms, 384 k-points, spin-polarised): 44 s on 16 vCPUs (AMD EPYC).", "Together these used 31 vCPU-minutes."]}}